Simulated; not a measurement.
{"series": "N in place of P at the dislocations of AlP", "what_changes": "the dislocation", "about": "These values are gathered from the members' own records, and the series may have further members that aren't given here. A pair of members is compared in the methods that have both. The methods disagree on it if two put it in opposite orders, each by more than any stated margin, and it's otherwise too close to tell if one is within that margin. Signs are counted likewise. A percentage is null where the mean size is within the margin. Agreement between methods doesn't show that they're right.", "quantities": [{"quantity": "the binding energy at the best place found, with the Fermi level at mid-gap unless a note says otherwise, in eV (positive for attraction)", "methods_and_checks": ["Plane-wave PAW DFT, on periodic arrays of dislocations 1 to 4 nm apart. r²SCAN relaxed the structures, and the other methods are single points. This kind of calculation missed its small check against measurements. In Si, r²SCAN binds neutral O 44% and neutral B 90% more strongly than measured, and neutral Au 53% more weakly, though measurements average over sites. A weaker check of sites, mostly against images of nitride alloys, passed with 9 of 10: in eight cases in GaN, AlN and diamond (four from one experiment) r²SCAN puts the solute on the observed side of the core, as its size alone would, and in GaN it picks the dislocation that gathers more Al, but not the one that gathers more Mg. Binding energies in other hosts, and the charge levels, are unchecked."], "members": [{"member": "30° Shockley partial (Al core)", "note": "Its Fermi level is 55% of the way up the gap. In HSE06 the clean cell would itself take up charge at that Fermi level, so the neutral line isn't the true reference there.", "r²SCAN": 0.63, "HSE06": 0.64, "dielectric-dependent r²SCAN hybrid": 0.65}, {"member": "30° Shockley partial (P core)", "note": "In r²SCAN the clean cell would itself take up charge at that Fermi level, so the neutral line isn't the true reference there. Its record lists other doubts.", "r²SCAN": 0.67, "HSE06": 0.68, "dielectric-dependent r²SCAN hybrid": 0.7}], "agreement": {"margin": 0.03, "all methods": {"on_each_member's_sign": {"agree": 2, "disagree": 0}, "on_each_pair's_order": {"agree": 1, "disagree": 0}}, "HSE06 against r²SCAN": {"on_each_member's_sign": {"agree": 2, "disagree": 0}, "on_each_pair's_order": {"agree": 1, "disagree": 0}, "mean_difference": 0.01, "mean_absolute_difference_as_percent_of_the_mean_size": 1.5, "mean_absolute_difference_in_changes_between_members_as_percent_of_their_mean_size": 0.0}, "dielectric-dependent r²SCAN hybrid against r²SCAN": {"on_each_member's_sign": {"agree": 2, "disagree": 0}, "on_each_pair's_order": {"agree": 1, "disagree": 0}, "mean_difference": 0.025, "mean_absolute_difference_as_percent_of_the_mean_size": 3.8, "mean_absolute_difference_in_changes_between_members_as_percent_of_their_mean_size": 25.0}}}]}